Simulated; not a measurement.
{"material": "amorphous Si₈₉Zr₁₁ oxynitride with 76% N", "nominal_atomic_percent": {"N": 44.97, "O": 14.2, "Si": 36.34, "Zr": 4.49}, "how_its_cells_were_made": "The learned potential PET-MAD-S 1.6 cooled 6 melts of about 98 atoms (starting temperature 3500 to 4000 K) at 76 to 89 K/ps, with its pressure corrected to DFT's, to 45% of their starting temperature, and then to 300 K in a few ps. VASP, in r²SCAN+rVV10 without spin, then relaxed each glass's atoms and volume at 0 K. Springs kept the hot anions from pairing. So fast a quench leaves more disorder than a real glass has, and the composition may really crystallise or unmix.", "cell": "Number 4 of 6. One cell's values scatter about the glass's.", "atoms_in_the_cell": {"N": 44, "O": 14, "Si": 35, "Zr": 5}, "structure": {"method": "A learned potential's quench, last relaxed in r²SCAN+rVV10 by our DFT code.", "cubic_cell_side_angstrom": 10.606, "positions_angstrom": {"N": [[10.14, 7.57, 5.63], [1.42, 0.08, 8.81], [7.11, 0.86, 6.18], [9.3, 7.5, 1.61], [6.11, 8.95, 9.14], [5.44, 3.6, 3.03], [3.3, 8.6, 8.92], [8.39, 8.54, 9.98], [2.09, 7.19, 4.61], [6.02, 3.56, 5.65], [1.15, 7.53, 0.78], [9.23, 10.31, 5.31], [7.51, 6.1, 0.68], [7.22, 0.93, 2.95], [0.37, 3.76, 5.55], [4.85, 6.71, 10.01], [3.27, 2.05, 9.5], [3.2, 3.87, 5.06], [2.87, 5.42, 2.22], [7.22, 6.26, 5.59], [5.16, 6.97, 7.28], [9.17, 5.42, 4.0], [3.44, 8.07, 2.66], [5.7, 8.71, 4.46], [5.13, 1.75, 0.91], [4.65, 1.52, 5.21], [3.11, 9.94, 4.28], [8.63, 10.43, 8.21], [0.95, 3.48, 3.25], [0.64, 4.42, 0.78], [3.02, 2.84, 1.51], [9.14, 2.1, 1.2], [0.59, 1.78, 10.31], [5.05, 4.22, 10.51], [2.71, 10.45, 0.7], [0.47, 9.01, 3.28], [8.76, 2.97, 3.93], [3.93, 4.48, 8.23], [8.36, 8.2, 3.89], [7.28, 5.53, 8.68], [7.17, 0.07, 0.43], [4.56, 6.12, 4.56], [9.96, 6.16, 9.69], [10.48, 9.94, 0.68]], "O": [[9.5, 1.99, 7.04], [6.66, 6.39, 3.16], [5.56, 2.23, 8.0], [3.29, 0.01, 6.94], [9.18, 3.59, 9.76], [1.76, 6.1, 6.98], [9.51, 4.6, 7.45], [1.52, 8.73, 6.81], [6.62, 8.36, 1.53], [7.79, 7.88, 7.32], [2.34, 5.91, 9.97], [5.07, 10.24, 2.33], [1.9, 1.52, 5.16], [1.15, 2.96, 7.91]], "Si": [[1.66, 1.81, 8.92], [1.18, 0.1, 10.57], [7.72, 7.32, 2.27], [10.11, 4.03, 4.08], [3.46, 1.41, 0.56], [5.9, 1.99, 6.38], [6.15, 0.65, 1.65], [9.84, 8.94, 4.55], [6.31, 5.65, 10.2], [8.95, 4.97, 8.91], [6.81, 6.54, 7.26], [0.02, 8.54, 1.65], [3.22, 0.59, 5.42], [3.26, 6.43, 3.47], [5.93, 7.03, 4.57], [4.46, 9.26, 3.45], [0.81, 5.97, 0.04], [4.7, 3.32, 1.53], [6.89, 9.06, 0.09], [1.91, 4.07, 1.98], [1.72, 3.1, 4.77], [1.17, 7.31, 6.08], [4.69, 3.17, 4.56], [8.82, 6.77, 4.9], [10.42, 3.31, 7.02], [10.23, 3.08, 0.34], [8.83, 7.03, 0.04], [8.72, 0.61, 6.7], [7.75, 9.01, 8.44], [2.09, 8.68, 3.75], [2.39, 9.61, 7.88], [3.83, 5.34, 9.68], [4.83, 7.92, 8.66], [8.49, 1.96, 2.69], [4.52, 3.05, 8.93]], "Zr": [[7.14, 4.41, 4.14], [3.58, 5.51, 6.39], [3.05, 8.12, 0.43], [9.03, 0.38, 10.26], [7.21, 10.18, 4.53]]}}, "density": {"method": "The volume that VASP's r²SCAN+rVV10 gave after the learned potential's quench.", "known_error": "It was 4% from the measured density (root mean square) in 45 oxide glasses and dense films.", "g_per_cm3": 3.17}, "thermal_conductivity": {"method": "Calculated by the harmonic theory of Allen and Feldman, in r²SCAN+rVV10 without spin, by our plane-wave PAW DFT code. That relaxed the cell's atoms again at its volume, to 0.003 eV/Å, and found its force constants by perturbation theory, at 500 eV and Γ. They were interpolated to 4×4×4 wavevectors, with the long-ranged forces of the Born charges. A mode's diffusivity sums its couplings to the others by the heat flux, and we gave that sum's delta function a Gaussian's standard deviation of 1.7 meV, which is four spacings of the lower half of the modes. The modes have Bose–Einstein statistics, and the structure is frozen at every temperature. Anharmonicity, the long free paths of sound waves, any electrons' heat and a film's interfaces are left out.", "known_error": "It usually reads low, and it failed its check on films. For about 55 bulk oxide glasses at room temperature, it gave a median 0.8 of the measured value, and 0.65 to 1.1 for eight in ten. About a quarter of those were measured as diffusivities, which we multiplied by our own heat capacities. For 19 oxide and nitride films the median was 0.8 too, but that range was 0.5 to 1.6, and it predicted the changes between one laboratory's films no better than assuming none. In–Zn and In–Ga–Zn oxides read 0.45 to 0.75, and no oxide of Hf or Zr could be checked. Other temperatures are nearly unchecked, and the cold values can be much lower still, as Si₃N₄'s was at 100 K.", "at_300_k_w_per_m_k": 1.04, "along_x_y_and_z_at_300_k_w_per_m_k": [1.11, 1.03, 0.972], "by_temperature_w_per_m_k": {"100 K": 0.411, "150 K": 0.633, "200 K": 0.804, "250 K": 0.935, "300 K": 1.04, "400 K": 1.17, "500 K": 1.26, "600 K": 1.31}}, "dielectric_response": {"method": "Perturbation theory in r²SCAN+rVV10 by our DFT code, on a shifted 2×2×2 mesh, with the ions' part from the harmonic modes at Γ. One soft mode can dominate that part in a cell.", "known_error": "These weren't themselves checked against measurements. In 356 oxide cells both constants were a median 2% above those of a method in VASP, whose static constant erred by about 25% against measured oxides. That one was 1.6 to 1.8 times too high for five of nine films with much La or Zr, and only 0.4 to 0.6 of the four highest measured constants, those of Nb₂O₅, SrTa₂O₆, LaLuO₃ and a bismuth borate.", "electronic_dielectric_constant": 3.96, "static_dielectric_constant": 10.5, "mean_born_charges_e": {"N": -2.45, "O": -2.04, "Si": 3.27, "Zr": 4.38}}, "run_times": ["r²SCAN+rVV10 relaxation, perturbation theory with a field and Allen–Feldman sums in our DFT code (98 atoms): 350 s on 16 vCPUs (AMD EPYC)."]}